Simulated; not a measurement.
{"formula": "Cu2MgO4", "space_group": "I4_1/a", "property": "point defect", "of": {"defect": "interstitial H"}, "method": {"name": "r²SCAN supercell at one k-point, searched from several starting structures in PBEsol, corrected for its size, and set against HSE06's band edges", "program": "VASP 6.6.1, with our DFT code for the band edges and the permittivity, and pydefect 0.10.1 for the correction", "known_error": "Hydrogen's levels were 0.07 eV from measured ones on average in eight semiconductors; formation energies were 0.5 eV off for Schottky and Frenkel pairs, nearly all in halides, and a like calculation of neutral oxygen vacancies was 0.8 eV off."}, "notes": ["Charges from +1 to −1 were calculated, in a supercell of 84 atoms whose images lie 9.7 Å apart. There, at one mean-value k-point, away from Γ, VASP relaxed nine defect structures with PBEsol, and then, with r²SCAN, the best at each charge that the defect held. A relaxation stops, often at its first step in the second functional, once it is predicted to gain under 4 meV more in the first or 8 meV in the second, and that gain is counted. One that runs out of steps may have up to 50 meV left. The size correction (after Kumagai and Oba) uses a static permittivity of 11 to 24 by axis.", "Only its likeliest places were calculated, so a lower one may have been missed. Only the nearest neighbours are listed, so longer bonds may be left out.", "The remaining notes are on the crystal's structure and ground state.", "In our tests on oxides and fluorides of Cu or Ag that is beyond divalent, the gap in r²SCAN was typically 45 to 65% narrower than HSE06's, which may itself be too wide."], "caution": "The crystal's structure or ground state is in some doubt; see the notes after the results.", "structure": {"origin_choice": 2, "cell": {"a": 5.368, "c": 9.313}, "sites": [["Cu", "8c", 0, 0, 0], ["Mg", "4b", 0, 0.25, 0.625], ["O", "16f", 0.1569, 0.0468, 0.8272]], "relaxed_in": "r²SCAN", "starting_structure": "a calculated one from the Materials Project"}, "values": {"host_band_gap_eV": 2.12, "stable_charges": [1, 0], "transition_levels": [{"charges": "+1/0", "above_valence_band_eV": 2.0, "below_conduction_band_eV": 0.12, "kind": "shallow donor"}], "formation_energy_with_fermi_level_at_valence_band_top_eV": {"+1": -0.73, "0": 1.27}, "formation_energy_with_fermi_level_in_mid_gap_eV": 0.33, "growth_for_these_energies": {"chemical_potentials_from_elements_at_0_K_eV": {"H": -1.7}, "in_equilibrium_with": ["the phases into which the crystal would decompose, in its place", "solid MgO from the Materials Project", "solid Mg(OH)₂ from the Materials Project"]}}, "ground_state": {"method": "r²SCAN", "program": "our DFT code", "energy_above_hull_meV_per_atom": 12, "magnetic_order": "none"}, "notes_on_the_results": {"notes": ["Aligned by the mean electrostatic potential, HSE06's valence-band top lies 0.93 eV below r²SCAN's, and its conduction-band bottom 0.33 eV above r²SCAN's, whose gap is 0.86 eV with the supercell's settings. Unless it is said below, a deep level stays put while those edges move, so its depth changes by that edge's shift.", "The level (+1/0) is shallow: no deeper state of its electron was found by a search that began in PBEsol, and a hydrogen-like model with a calculated band mass of 1.9 free-electron masses binds it by roughly 0.12 eV.", "At a charge of +1, it has 1 O at 1.02 Å.", "By these energies the crystal can't form from O₂ at 1000 K and 1 bar (−1.10 eV for O), so, of the growths that its competing phases allow, the one that needs the least of that gas is taken, whether or not it is the best. These energies put the crystal 10 meV per atom above its competing phases of other formulas, which is within the functional's error, so it is taken as level with them, which narrows the chemical potentials' range or fixes them. From H₂ gas at 1000 K and 1 bar, whatever else that would form, H⁺ costs −1.73 eV with the Fermi level at the valence-band top.", "Steam and hydrogen's other gaseous compounds are counted only as solids at 0 K, so in a crystal that hydrogen reduces easily the true formation energy is higher. With the Fermi level less than 0.73 eV above the valence-band top its energy is below zero, so it would form until it had pushed the Fermi level back.", "The remaining notes are on the crystal's structure and ground state.", "The crystal's relaxation moved far from the starting structure."]}, "run_times": {"this_property": ["Our DFT code, r²SCAN single point (14 atoms, 75 k-points): 6 s on 4 vCPUs (AMD EPYC).", "Our DFT code, HSE06 single point with band energies (14 atoms, 5×5×5 k-mesh, bands at 1 k-point): 52 s on 16 vCPUs (AMD EPYC).", "Our DFT code, r²SCAN single point with band energies (14 atoms, 128 k-points, bands at 4 k-points): 9 s on 4 vCPUs (AMD EPYC).", "Our DFT code, r²SCAN DFPT Γ-point phonons, permittivity and Born charges with their ground state (14 atoms, 6×6×6 k-mesh, further k-points of its own for the field's response): 41 s on 16 vCPUs (AMD EPYC).", "pydefect, finite-size charge corrections, 10 runs: 2 to 3 s each on 4 vCPUs (AMD EPYC), summing to 26 s.", "Its runs, timed or not, include those on the perfect crystal, and any on an element, but not those behind its hull of competing phases."]}}